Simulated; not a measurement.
{"formula": "Cu2MgSiTe4", "space_group": "I-42m", "property": "point defect", "of": {"defect": "Ho on Cu's site"}, "method": {"name": "r²SCAN+rVV10 supercell at one k-point, searched from several starting structures in PBEsol, corrected for its size, and set against HSE06's band edges, with the 4f electrons of Ho held in the core, as many as Ho³⁺ has", "program": "VASP 6.6.1, with our DFT code for the band edges and the permittivity, and pydefect 0.10.1 for the correction", "known_error": "This sort of defect wasn't checked systematically, but donors' levels deeper than 0.1 eV were 0.4 eV from measured ones on average, and anion vacancies' 0.6 eV; any level at which the 4f shell of Ho gains or loses an electron is missing, and so is any charge that needs one; formation energies were 0.5 eV off for Schottky and Frenkel pairs, nearly all in halides, and a like calculation of neutral oxygen vacancies was 0.8 eV off."}, "notes": ["Charges from +2 to 0 were calculated, in a supercell of 48 atoms whose images lie 11.3 Å apart. There, at one mean-value k-point, away from Γ, VASP relaxed eleven defect structures with PBEsol, and then, with r²SCAN+rVV10, the best at each charge that the defect held. A relaxation stops, often at its first step in the second functional, once it is predicted to gain under 4 meV more in the first or 8 meV in the second, and that gain is counted. One that runs out of steps may have up to 50 meV left. The size correction (after Kumagai and Oba) uses a static permittivity of 10.5 to 11.1 by axis.", "The remaining notes are on the crystal's structure and ground state.", "r²SCAN+rVV10 puts Cu's and Ag's filled d levels too high, so such a compound's gap is typically 0.6 to 1.1 eV too narrow, and can close.", "With spin–orbit coupling a gap in r²SCAN+rVV10 is usually too narrow, so it needn't be nearer the real one than the gap without."], "caution": "Some of these results are doubtful; see the notes after them.", "structure": {"cell": {"a": 6.11, "c": 11.741}, "sites": [["Cu", "4d", 0, 0.5, 0.25], ["Mg", "2a", 0, 0, 0], ["Si", "2b", 0, 0, 0.5], ["Te", "8i", 0.232, 0.232, 0.3667]], "relaxed_in": "r²SCAN+rVV10", "starting_structure": "a calculated one, made by putting other elements into a structure from the Materials Project or the Crystallography Open Database and relaxing it with the learned potential PET-OMat"}, "values": {"host_band_gap_eV": 1.56, "stable_charges": [2, 1, 0], "further_charges_may_be_stable": true, "transition_levels": [{"charges": "+2/+1", "above_valence_band_eV": 0.69, "below_conduction_band_eV": 0.88}, {"charges": "+1/0", "above_valence_band_eV": 0.87, "below_conduction_band_eV": 0.69}], "formation_energy_with_fermi_level_at_valence_band_top_eV": {"+2": 1.52, "+1": 2.2, "0": 3.08}, "formation_energy_with_fermi_level_in_mid_gap_eV": 2.98, "growth_for_these_energies": {"favours_the_defect": "most", "chemical_potentials_from_elements_at_0_K_eV": {"Ho": -3.94, "Cu": -0.1}, "in_equilibrium_with": ["the phases into which the crystal would decompose, in its place", "solid Cu₄Si from our own calculations", "solid Si₂Te₃ from our own calculations", "solid Cu₃SiTe₄ from Alexandria", "solid Ho₂Te₃ from the Materials Project"]}, "unpaired_electrons_outside_4f_shells": {"+2": 0, "+1": 1, "0": 0}, "capture_of_a_carrier": {"charge_before": 0, "captures": "hole", "zero_phonon_line_eV": 0.87, "relaxation_energy_eV": 0.32, "mean_phonon_energy_meV": 18, "huang_rhys_factor": 17.2, "classical_barrier_to_nonradiative_capture_eV": 0.25, "emission_peak_if_radiative_eV": 0.56, "emission_width_at_300_K_eV": 0.31}}, "ground_state": {"method": "r²SCAN+rVV10", "program": "our DFT code", "energy_above_hull_meV_per_atom": 25, "magnetic_order": "none"}, "notes_on_the_results": {"notes": ["Aligned by the mean electrostatic potential, HSE06's valence-band top lies 0.45 eV below r²SCAN+rVV10's, and its conduction-band bottom 0.09 eV above r²SCAN+rVV10's, whose gap is 1.02 eV with the supercell's settings. These values leave out spin–orbit coupling, which narrows the ground state's gap by 0.15 eV. Unless it is said below, a deep level stays put while those edges move, so its depth changes by that edge's shift.", "At a charge of +2, it has 1 Cu at 2.87 Å, 6 Te at 2.92 to 3.27 Å, 1 Si at 3.11 Å and 1 Mg at 3.23 Å, where Cu had 4 Te at 2.56 Å (of which 1 Te is now 4.48 Å away), and lies 2.2 Å off the site. At a charge of +1, with one unpaired electron and 38% of the atoms' spin on one Ho, it has 1 Si at 2.76 Å, 1 Cu at 2.88 Å, 6 Te at 2.98 to 3.27 Å and 1 Mg at 3.18 Å, where Cu had 4 Te at 2.56 Å (of which 1 Te is now 4.68 Å away), and lies 2.3 Å off the site. At a charge of 0, it has 1 Si at 2.63 Å, 1 Cu at 2.93 Å, 5 Te at 2.99 to 3.18 Å and 1 Mg at 3.20 Å, where Cu had 4 Te at 2.56 Å (of which 1 Te is now 4.95 Å away), and lies 2.5 Å off the site.", "These energies put the crystal 25 meV per atom above its competing phases of other formulas, which is within the functional's error, so it is taken as level with them, which narrows the chemical potentials' range or fixes them.", "At a charge of 0 the defect can capture a hole from the valence-band top, which frees 0.87 eV. The atoms then move, by 7.9 amu^½ Å in mass-weighted distance, and give 0.32 eV to phonons, so the emission peaks at 0.56 eV. By the forces that set off that motion, the phonons' mean energy is 18 meV, and so the Huang–Rhys factor is 17. That makes the band 0.18 eV wide at half its height in the cold, and 0.31 eV at 300 K. The two states' parabolas cross 0.25 eV up, which is the classical barrier to capture without light. Any error in HSE06's gap passes into these energies. Stiff modes rule the phonons' mean energy, so the Huang–Rhys factor is a lower bound. This isn't the light of a transition within Ho's own d or f shells, which wasn't calculated. In our tests in GaN, this method's emission peaks were 0.15 to 0.9 eV too low.", "The 4f electrons of Ho are held in the core, so any band edge, level or trapping that they would bring is left out. No run was made at a negative charge, since the search stops where PBEsol shows no level of the defect's own for more electrons, so such a state isn't ruled out.", "The charge +1 is stable by only 0.09 eV, which is within this method's error, so it may not be stable at all. At a charge of +2, +1 and 0 it has moved so far that it is really an interstitial beside a vacancy. Only the nearest neighbours are listed, so longer bonds may be left out."]}, "run_times": {"this_property": ["Our DFT code, r²SCAN single point, 2 runs (8 atoms): 13 s (75 k-points) and 15 s (200 k-points) on 4 vCPUs (Intel Xeon).", "Our DFT code, r²SCAN single point with band energies, 3 runs (8 atoms): from 6 s (75 k-points, bands at 14 k-points) to 10 s (75 k-points, bands at 49 k-points) on 4 vCPUs, summing to 24 s.", "Our DFT code, HSE06 single point with band energies (8 atoms, 75 k-points, bands at 4 k-points): 74 s on 16 vCPUs (AMD EPYC).", "Our DFT code, r²SCAN DFPT Γ-point phonons, permittivity and Born charges with their ground state (8 atoms, 5×5×5 k-mesh, further k-points of its own for the field's response): 60 s on 16 vCPUs (AMD EPYC).", "pydefect, finite-size charge corrections, 10 runs: 2 s each on 4 vCPUs (AMD EPYC), summing to 20 s.", "Its runs, timed or not, include those on the perfect crystal, and any on an element, but not those behind its hull of competing phases."]}}